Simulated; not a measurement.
{"formula": "Ca2Mn2O5", "space_group": "Cm", "property": "relaxed structure and formation energy", "method": {"name": "r²SCAN+U (U = 1.7 eV on Mn)", "program": "dft", "known_error": "On oxides and halides with a U in our tests, it missed measured formation enthalpies by 0.03 eV per atom and volumes by 1% on average. Its competing phases and elements may have used any of our builds. Put on one zero, their energies agreed within 0.13 meV per atom in nine of ten, but about one magnetic run in fifty ended in another state."}, "notes": ["The hull is built from a list of measured and predicted phases of these elements, in the same method. Most of those were relaxed by a learned potential and then loosely by DFT, which in a few left the potential's cell as it was.", "The energies of the metals with a U, and of O₂, F₂ and Cl₂, each have a shift that is fitted to measured formation enthalpies.", "The states at the Fermi level are averaged over about 0.1 eV.", "A label such as Ca1 counts that element's sites, in the structure's order.", "The formation energy is relative to fcc Ca, Mn's fitted energy and O₂'s fitted energy.", "r²SCAN+U can choose the wrong magnetic order, or give one to a crystal that really has none."], "caution": "Some of these results are doubtful; see the notes after them.", "values": {"formation_energy_eV_per_atom": -2.582, "energy_above_hull_meV_per_atom": 70, "band_gap_eV": 0.0, "states_at_fermi_level_per_eV_per_atom": 0.06, "unenhanced_sommerfeld_coefficient_mJ_per_K2_per_mol_of_atoms": 0.15, "density_g_per_cm3": 4.05, "volume_Å3_per_atom": 12.29, "magnetic_order": "ferromagnetic", "kind_of_order_is_decided_in_this_method": false, "net_moment_μB_per_formula_unit": 8.0, "dimensions_of_bonding": 3, "is_polar": true, "nearest_neighbours_Å": {"Mn–O": 1.87, "Ca–O": 2.27}, "neighbours": {"Ca1": "8 O (7 at 2.31 to 2.60 and 1 at 2.94 Å) [1 more O at 3.16 Å]", "Ca2": "8 O at 2.27 to 2.76 Å [1 more O at 3.22 Å]", "Mn1": "4 O (2 at 1.98, 1 at 2.05 and 1 at 2.06 Å) [MnO₄ tetrahedron, angles 100 to 133°]", "Mn2": "4 O (2 at 1.87, 1 at 1.93 and 1 at 1.95 Å) [MnO₄, with angles of 99, 104, 109 and 140°]", "Mn3": "6 O at 1.92 to 2.02 Å [MnO₆ octahedron]", "O1 and O2": "2 Mn at 1.93 to 2.06 Å (112 to 121° apart) and 2 Ca at 2.27 to 2.31 Å", "O3": "2 Mn at 1.87 and 2.02 Å (153° apart) and 3 Ca (1 at 2.39, 1 at 2.68 and 1 at 2.76 Å)", "O4 and O5": "2 Mn at 1.92 to 1.95 Å (166 to 173° apart) and 4 Ca at 2.44 to 2.60 Å", "O6": "2 Mn at 1.94 and 1.98 Å (146° apart) and 3 Ca (1 at 2.34, 1 at 2.48 and 1 at 2.94 Å)"}, "shortest_distances_of_other_pairs_Å": {"Ca–Mn": 3.04, "Ca–Ca": 3.22, "Mn–Mn": 3.31}, "lowest_mixture_of_other_formulas": [{"formula": "CaMn2O4", "space_group": "Pbcm", "share_of_atoms": 0.778, "formation_energy_eV_per_atom": -2.469}, {"formula": "CaO", "space_group": "Fm-3m", "share_of_atoms": 0.222, "formation_energy_eV_per_atom": -3.293, "structure_is_from": "the Materials Project"}], "energy_above_that_mixture_meV_per_atom": 70}, "structure": {"cell": {"a": 7.663, "b": 14.961, "c": 5.373, "beta": 134.1}, "sites": [["Ca", "4b", 0, 0.1417, 0], ["Ca", "4b", 0.0439, 0.3561, 0.0314], ["Mn", "2a", 0.0894, 0, 0.6181], ["Mn", "2a", 0.4643, 0, 0.5086], ["Mn", "4b", 0.0174, 0.2489, 0.5043], ["O", "2a", 0.1401, 0, 0.0478], ["O", "2a", 0.4435, 0, 0.85], ["O", "4b", 0.0703, 0.3826, 0.5652], ["O", "4b", 0.2654, 0.2338, 0.004], ["O", "4b", 0.2704, 0.2421, 0.5096], ["O", "4b", 0.4633, 0.379, 0.4203]], "relaxed_in": "r²SCAN+U (U = 1.7 eV on Mn)", "before_relaxation": {"source": "a calculated one from the Materials Project", "space_group": "P1", "cell": {"a": 5.484, "b": 5.639, "c": 8.386, "alpha": 108.49, "beta": 108.1, "gamma": 92.86}, "sites": [["Ca", "1a", 0, 0, 0], ["Ca", "1a", 0.2028, 0.1738, 0.4305], ["Ca", "1a", 0.4871, 0.4573, 0.0053], ["Ca", "1a", 0.7148, 0.7207, 0.4347], ["Mn", "1a", 0.0919, 0.5953, 0.2217], ["Mn", "1a", 0.3868, 0.7682, 0.7171], ["Mn", "1a", 0.5899, 0.0907, 0.2157], ["Mn", "1a", 0.8944, 0.3949, 0.7189], ["O", "1a", 0.1888, 0.7874, 0.4739], ["O", "1a", 0.2517, 0.4174, 0.717], ["O", "1a", 0.3253, 0.8224, 0.1895], ["O", "1a", 0.3485, 0.3846, 0.257], ["O", "1a", 0.4295, 0.0268, 0.9584], ["O", "1a", 0.715, 0.163, 0.4831], ["O", "1a", 0.7606, 0.7137, 0.718], ["O", "1a", 0.8365, 0.81, 0.1803], ["O", "1a", 0.8576, 0.3567, 0.2457], ["O", "1a", 0.9586, 0.396, 0.9555]]}}, "notes_on_the_results": {"notes": ["DFT reaches this structure both by itself and after a learned potential has taken the relaxation's first steps. No distortion of lower symmetry was looked for, except any that an order of spins or orbitals brings, so the crystal may be unstable against one.", "The crystal's relaxation began in space group P1 with 18 atoms in the primitive cell, and ended within 0.03 Å of the higher symmetry of space group Cm.", "Through its 8 O, each Ca shares faces with 3 Ca and 3 Mn, edges with 2 Mn, and corners with 9 Ca and 3 Mn. Through their 4 O, Mn1 and Mn2 each share edges with 2 Ca, and corners with 6 Ca and 4 Mn (Mn–O–Mn 112 to 153°). Through its 6 O, Mn3 shares faces with 6 Ca, edges with 2 Ca, and corners with 6 Mn (Mn–O–Mn 146 to 173°).", "Another structure of this formula, one from the Materials Project in space group Pbam, lies 37 meV per atom below the crystal. That structure has a formation energy of −2.619 eV per atom and 11.5 Å³ per atom, and is listed with 18 atoms in its primitive cell. On its own mesh of k-points, that structure's gap is 2.2 eV in r²SCAN+U (a full calculation may find another magnetic order, and a gap that differs by about 1 eV). The Materials Project or the COD lists a sample in that space group.", "Occupations of the d shells' natural orbitals, out of 1 for each spin, with U = 1.7 eV on Mn: Mn3, majority 1.00 × 2, 0.99, 0.68, 0.62 and minority 0.23, 0.22, 0.10 × 3; Mn1, majority 1.00, 0.99, 0.98, 0.96, 0.95 and minority 0.11, 0.09, 0.07, 0.06, 0.04; Mn2, majority 1.00, 0.99 × 2, 0.97, 0.54 and minority 0.21, 0.13, 0.12, 0.11, 0.07.", "The electrons with a U may settle in several states, and this is the lowest that a search found in this cell.", "Its electrons could fill whole bands, but these overlap the next by at least 0.82 eV.", "The crystal comes out as a metal with its U, which suits insulators: a U favours moments, and an order of charges or orbitals that would open a gap can be missed."]}, "run_times": {"relaxation_and_ground_state": ["The learned potential PET-OMat, first guess at the structure, which DFT may not use (18 atoms): 12 s on 4 vCPUs (AMD EPYC).", "r²SCAN+U single point, 41 runs (spin-polarised): from 11 s (18 atoms, 48 k-points) to 2.3 min (72 atoms, 30 k-points, light settings) on 16 vCPUs, summing to 31 min.", "r²SCAN+U single point, 6 runs (18 atoms, 36 k-points, spin-polarised, light settings): 47 to 52 s each on 4 vCPUs (Intel Xeon), summing to 5.1 min.", "r²SCAN+U search for the lowest filling of the orbitals, 3 runs (18 atoms, spin-polarised, light settings): from 45 s to 82 s (both of those: 18 k-points) on 4 vCPUs (Intel Xeon), summing to 3.2 min.", "r²SCAN+U relaxation, 9 runs (spin-polarised): from 95 s (18 atoms, 96 k-points, 10 steps) to 11 min (36 atoms, 100 k-points, 13 steps) on 16 vCPUs, summing to 48 min.", "r²SCAN+U single point with band energies, 3 runs (18 atoms, 486 k-points, spin-polarised): from 2.7 min to 4.5 min (both of those: bands at 281 k-points) on 16 vCPUs (Intel Xeon), summing to 10 min.", "Together these used 25 vCPU-hours."]}}